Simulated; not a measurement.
{"property": "formation energy and charge levels of a defect in a 2D semiconductor or insulator", "host": "monolayer SnS (puckered)", "formula": "SnS", "defect": "an adatom of Pt", "symbol": "Pt_ad", "series": ["Adatoms on monolayer SnS, with what is put in changing", "Monolayers with Pt as an adatom, with the host changing"], "method": "Plane-wave PAW DFT in our DFT code, on a free-standing monolayer that repeats only in its plane, with no symmetry and no vibrations. r²SCAN+rVV10 made 109 rough relaxations in a cell of 48 sites at one k-point, from different sites, remade bonds, random moves and net spins, and from the lowest neutral shapes among 120 relaxations in a learned potential. The search had no starts from the learned potential PET-MAD. In 3,051 other cases its starts gave a neutral form over 0.1 eV (4% of a typical gap) below the other first starts' in 1.0%, and such a form of another defect in 2.4%. That test covered only neutral states. r²SCAN+rVV10 relaxed the lowest few at each charge in the main cell of 100 sites at Γ, and HSE06, which has no dispersion here, relaxed the lowest few of those, and each charge's shape at the next. r²SCAN+rVV10 also tried HSE06's lowest. rev-vdW-DF2 relaxed only r²SCAN+rVV10's lowest, or failing that HSE06's. Each of these three functionals has its own lattice, which is held. Forces were brought under 0.025 eV/Å. The charges from −2 to +2 were tried. The screened hybrid is a single point on HSE06's structure. It is r²SCAN with a share of exact exchange that follows the sheet's calculated screening, from 10% at short range to 100% at long range. Spin–orbit coupling is only in the values that name it, which are single points with any moment along the normal. Each listed charge's lowest state in the main cell was tested by our DFT code's search for lower electronic states. A charged cell is corrected to a lone defect by our own form of the dielectric-slab correction (after Komsa and others, Phys. Rev. X 4, 031044), with r²SCAN+rVV10's static polarisabilities and the far atoms' potentials.", "lab_check_and_known_error": "This kind missed its lab check for levels, sites and ionisation energies, and passed it for the type of doping. The levels were measured by tunnelling in Mo and W dichalcogenides on substrates, while these sheets are free, and are themselves uncertain by 0.1 to 0.35 eV. With spin–orbit shifts added, HSE06's one-electron levels missed 21 measured depths by 0.30 eV on average (14% of the gap, against a mark of 10%), mostly by being shallower, and ordered 87% of clearly different pairs rightly. Its charge transition levels missed 12 by 0.29 eV (15%), the screened hybrid's by 0.27 (14%), and both ordered only 55% rightly. HSE06 had the measured type of doping in 24 of 26 cases, and the site, shape or spin in 10 of 14, some of them measured on thicker crystals, and two hosts' ionisation energies missed by 3% on average. Before doubtful measurements were set aside those were 25 of 29, 10 of 15 and, for three hosts, 6%. No formation energy was checked against a measurement. In r²SCAN+rVV10, and mostly in Mo and W dichalcogenides, a cell about twice as large moved formation energies and levels by 0.02 eV on average (under 1% of the mean energy or gap), though a shallow carrier's can move by 0.2. In that functional VASP repeated 49 formation energies to 0.02 eV on average (0.7% of their mean size), and 99 levels to under 0.01 eV (0.3% of the gap). In 59 cases from across this kind, a search with three times the starts found an HSE06 state that was over 0.1 eV lower (4% of a typical gap) at 10 of 195 charges, by up to 0.85 eV, though at none in a Mo or W dichalcogenide.", "definitions": "A defect counts as named while its guests stay near their sites and no other atom leaves its own by most of a bond. Other defects of the same atoms, such as swaps, weren't searched in full. Charge transition levels are thermodynamic, between the lowest shapes and spins found at each charge, and include the weakly screened energy of charging a sheet in vacuum. Of the band gaps, only the screened hybrid's and G₀W₀'s have that energy too, so a level just beyond another method's edge (a negative depth) can be inside a free sheet's gap. The screened hybrid's depths can be a few tenths of an eV too large, as its gap is mostly wider than G₀W₀'s and lacks spin–orbit coupling. A substrate or a dielectric would narrow the gap, and make donors and acceptors shallower. A carrier spreads over the cell if its mean weight on the outer half of the atoms is over 60% of that on all. A charge that is only such a carrier isn't counted, and a method that doesn't hold a charge has no value for its levels. A defect that is positive at mid-gap acts as a donor, and one that is negative as an acceptor, while a neutral one may still be a deep trap. There two charges are given where a level lies within 0.1 eV, and a neutral defect's spread carrier counts as given up. The screening length is 2π times the in-plane polarisability. One-electron levels are Kohn–Sham eigenvalues above that method's valence band, aligned by the far atoms with no charge correction. They're among the ten bands on either side of the last filled one, less those that spread over the cell. Without spin or spin–orbit coupling each holds two electrons. HSE06's solid reservoirs have r²SCAN+rVV10's cells, which are scaled to its own minimum unless they hold layers, chains or molecules. In a limit that is rich in one of the host's elements, the monolayer sets the other's, and no further compound is considered. A method in which the monolayer is unstable against its elements has no such limits. Heights count from the bent sheet, and nearest atoms are in Å from the defect's middle, with z along the normal. Moments are Hirshfeld's. A small v is a vacancy.", "notes": ["HSE06 suits metals poorly, so its formation energies that rest on metallic Pt are less sure, though the levels don't rest on that. In HSE06, r²SCAN+rVV10 and rev-vdW-DF2 that metal has a cohesion of about 4.9, 6.1 and 5.9 eV an atom.", "Pt_ad(+2) fits the model of its charge poorly, so its correction is less sure.", "Pt_ad(-2) bends or strains the whole cell, so its energy depends on the cell's size.", "Pt_ad(-2) fits the model of its charge poorly, so its correction is less sure.", "In HSE06 and the screened hybrid the charge -1 is stable over less than 0.15 eV, which is within the method's error."], "host_values": {"lattice_constants_Å": {"HSE06": [3.965, 4.439], "r²SCAN+rVV10": [3.959, 4.353], "rev-vdW-DF2": [4.053, 4.243]}, "bonds_in_HSE06_Å": {"Sn–S": [2.57, 2.66]}, "band_gap_eV": {"HSE06": 2.23, "screened hybrid": 3.08, "r²SCAN+rVV10": 1.87, "rev-vdW-DF2": 1.51, "r²SCAN+rVV10 with spin–orbit coupling": 1.79, "G₀W₀ from r²SCAN, on HSE06's structure": 3.07}, "valence_band_from_the_vacuum_eV": {"HSE06": -5.21, "screened hybrid": -5.67, "r²SCAN+rVV10": -4.95, "rev-vdW-DF2": -4.79, "r²SCAN+rVV10 with spin–orbit coupling": -4.96}, "static_screening_length_in_r²SCAN+rVV10_Å": 79.6, "carriers_trapped_by_the_perfect_sheet": {"about": "In the same cells and methods, the sheet with no defect was searched for a pair of holes or of electrons that traps itself, from joined atoms and broken bonds, and in HSE06 for a single carrier, from a few distortions. A positive depth means that they are lower trapped than in the band, and a negative one that the state is metastable. No barrier to trapping was calculated, and none of this was checked against a measurement.", "states": [{"carriers": "an electron", "structure_in_HSE06": "Of the host's atoms, these have drawn together: S–Sn from 3.37 to 2.67 Å. Of the host's atoms, these have drawn apart: S–Sn from 2.66 to 3.12 Å, S–Sn from 2.66 to 3.15 Å and S–Sn from 2.66 to 3.26 Å. The sheet bends by 0.3 Å across the cell. The largest moment is 0.31 μB, on Sn.", "transition": "(0/-1)", "below_the_conduction_band_eV": {"HSE06": -0.44, "screened hybrid": -0.01}}, {"carriers": "two electrons", "structure_in_HSE06": "Of the host's atoms, these have drawn together: S–Sn from 3.37 to 2.61 Å, S–Sn from 3.37 to 2.69 Å, S–Sn from 3.37 to 2.75 Å and Sn–Sn from 4.16 to 3.01 Å. Of the host's atoms, these have drawn apart: S–Sn from 2.66 to 3.18 Å, S–Sn from 2.66 to 3.24 Å and S–Sn from 2.66 to 3.52 Å. The sheet bends by 0.4 Å across the cell.", "transition": "(0/-2)", "below_the_conduction_band_eV": {"HSE06": -0.16, "screened hybrid": 0.28, "r²SCAN+rVV10": -0.3}}, {"carriers": "a hole", "structure_in_HSE06": "No bond is made or broken. The sheet bends by 0.2 Å across the cell. The largest moment is 0.32 μB, on Sn.", "transition": "(+1/0)", "above_the_valence_band_eV": {"HSE06": -0.15, "screened hybrid": 0.23}}, {"carriers": "two holes", "structure_in_HSE06": "Of the host's atoms, these have drawn together: S–Sn from 3.37 to 2.60 Å (×2). Of the host's atoms, these have drawn apart: S–Sn from 2.66 to 3.47 Å (×2). The sheet bends by 0.5 Å across the cell.", "transition": "(+2/0)", "above_the_valence_band_eV": {"HSE06": -0.08, "screened hybrid": 0.26, "r²SCAN+rVV10": -0.36}}]}, "formation_energy_eV_per_formula_unit": {"HSE06": -0.82, "r²SCAN+rVV10": -0.77, "rev-vdW-DF2": -0.83}}, "formation_energy_when_neutral_eV": {"from fcc Pt": {"HSE06": 0.73, "r²SCAN+rVV10": 1.21, "rev-vdW-DF2": 1.06}}, "energy_released_as_the_free_neutral_atom_joins_the_sheet_eV": {"HSE06": 4.13, "r²SCAN+rVV10": 4.89, "rev-vdW-DF2": 4.84}, "charge_with_the_Fermi_level_at_mid_gap": {"HSE06": "0", "screened hybrid": "0", "r²SCAN+rVV10": "0", "rev-vdW-DF2": "0"}, "charges_stable_within_the_gap": {"HSE06": [2, 0, -1, -2], "screened hybrid": [2, 0, -1, -2]}, "charge_transition_levels": [{"transition": "(+2/+1)", "from_the_vacuum_eV": {"HSE06": -4.59, "screened hybrid": -4.73, "r²SCAN+rVV10": -4.71, "rev-vdW-DF2": -4.66, "r²SCAN+rVV10 with spin–orbit coupling": -4.7}, "above_the_valence_band_eV": {"HSE06": 0.62, "screened hybrid": 0.94, "r²SCAN+rVV10": 0.25, "rev-vdW-DF2": 0.14, "r²SCAN+rVV10 with spin–orbit coupling": 0.26}, "below_the_conduction_band_eV": {"HSE06": 1.61, "screened hybrid": 2.14, "r²SCAN+rVV10": 1.62, "rev-vdW-DF2": 1.37, "r²SCAN+rVV10 with spin–orbit coupling": 1.52}, "notes_on_the_results": {"caution": ["In HSE06 the charge +1 is never the lowest (negative U)."]}}, {"transition": "(+1/0)", "from_the_vacuum_eV": {"HSE06": -4.66, "screened hybrid": -4.76, "r²SCAN+rVV10": -4.7, "rev-vdW-DF2": -4.66, "r²SCAN+rVV10 with spin–orbit coupling": -4.7}, "above_the_valence_band_eV": {"HSE06": 0.55, "screened hybrid": 0.91, "r²SCAN+rVV10": 0.26, "rev-vdW-DF2": 0.13, "r²SCAN+rVV10 with spin–orbit coupling": 0.27}, "below_the_conduction_band_eV": {"HSE06": 1.68, "screened hybrid": 2.17, "r²SCAN+rVV10": 1.61, "rev-vdW-DF2": 1.38, "r²SCAN+rVV10 with spin–orbit coupling": 1.52}, "notes_on_the_results": {"caution": ["In HSE06 the charge +1 is never the lowest (negative U)."]}}, {"transition": "(0/-1)", "from_the_vacuum_eV": {"HSE06": -3.27, "screened hybrid": -3.37, "r²SCAN+rVV10": -3.28, "r²SCAN+rVV10 with spin–orbit coupling": -3.31}, "above_the_valence_band_eV": {"HSE06": 1.94, "screened hybrid": 2.31, "r²SCAN+rVV10": 1.67, "r²SCAN+rVV10 with spin–orbit coupling": 1.66}, "below_the_conduction_band_eV": {"HSE06": 0.29, "screened hybrid": 0.78, "r²SCAN+rVV10": 0.2, "r²SCAN+rVV10 with spin–orbit coupling": 0.13}}, {"transition": "(-1/-2)", "from_the_vacuum_eV": {"HSE06": -3.2, "screened hybrid": -3.22, "r²SCAN+rVV10": -3.13, "r²SCAN+rVV10 with spin–orbit coupling": -3.16}, "above_the_valence_band_eV": {"HSE06": 2.01, "screened hybrid": 2.45, "r²SCAN+rVV10": 1.83, "r²SCAN+rVV10 with spin–orbit coupling": 1.8}, "below_the_conduction_band_eV": {"HSE06": 0.22, "screened hybrid": 0.63, "r²SCAN+rVV10": 0.04, "r²SCAN+rVV10 with spin–orbit coupling": -0.02}}, {"transition": "(+2/0)", "from_the_vacuum_eV": {"HSE06": -4.63, "screened hybrid": -4.75, "r²SCAN+rVV10": -4.7, "rev-vdW-DF2": -4.66, "r²SCAN+rVV10 with spin–orbit coupling": -4.7}, "above_the_valence_band_eV": {"HSE06": 0.58, "screened hybrid": 0.93, "r²SCAN+rVV10": 0.25, "rev-vdW-DF2": 0.13, "r²SCAN+rVV10 with spin–orbit coupling": 0.26}, "below_the_conduction_band_eV": {"HSE06": 1.65, "screened hybrid": 2.16, "r²SCAN+rVV10": 1.62, "rev-vdW-DF2": 1.37, "r²SCAN+rVV10 with spin–orbit coupling": 1.52}}], "agreement_of_the_methods": "HSE06, r²SCAN+rVV10 and rev-vdW-DF2 agree on the sign of the formation energy from the elements, and span 0.48 eV, or 40% of the largest. HSE06, screened hybrid, r²SCAN+rVV10 and rev-vdW-DF2 agree on its charge at mid-gap. From the vacuum, the 4 functionals' (+2/+1) levels span 0.14 eV, or 6% of HSE06's gap. From the vacuum, the 4 functionals' (+1/0) levels span 0.10 eV, or 4% of HSE06's gap. From the vacuum, the 3 functionals' (0/-1) levels span 0.10 eV, or 4% of HSE06's gap. From the vacuum, the 3 functionals' (-1/-2) levels span 0.09 eV, or 4% of HSE06's gap. From the vacuum, the 4 functionals' (+2/0) levels span 0.12 eV, or 5% of HSE06's gap.", "states": [{"charge": 2, "method": "HSE06", "net_spin_μB": 0, "structure": "One Pt lies 0.08 Å beyond the sheet's outer plane of atoms, with 2 S at 2.31 Å and 2 Sn at 2.57 and 2.61 Å. Of the host's atoms, these have drawn together: S–Sn from 3.37 to 2.51 Å (×2). Of the host's atoms, these have drawn apart: S–Sn from 2.66 to 3.31 Å (×2) and S–Sn from 2.66 to 3.51 Å (×2). The sheet bends by 0.3 Å across the cell.", "Bader_charges_e": ["Pt -0.23"], "one_electron_levels_in_the_gap_eV": {"HSE06": ["1.76: empty, 45% on Sn, 40% on S, 15% on Pt"], "r²SCAN+rVV10 with spin–orbit coupling": ["1.27 (×2): empty"]}, "charge_correction_eV": 1.99, "nearest_atoms": ["Pt 0.00 0.00 1.31", "S 2.28 -0.16 0.97", "S -2.28 -0.16 0.97", "Sn 0.00 2.49 0.71", "Sn 0.00 -2.58 0.90", "S 0.00 -2.24 -1.56", "Sn 2.14 -0.52 -1.61", "Sn -2.14 -0.52 -1.61", "S 0.00 2.42 -1.75"], "next_states_found": [{"higher_by_eV": {"HSE06": 0.11}, "net_spin_μB": 0, "structure": "One Pt lies 0.18 Å beyond the sheet's outer plane of atoms, in a hollow, with 2 S at 2.33 Å and 2 Sn at 2.53 Å. Of the host's atoms, these have drawn together: S–Sn from 3.37 to 2.55 Å (×2). Of the host's atoms, these have drawn apart: S–Sn from 2.66 to 3.18 Å (×2) and S–Sn from 2.66 to 3.43 Å (×2). The sheet bends by 0.4 Å across the cell."}]}, {"charge": 1, "method": "HSE06", "net_spin_μB": 1, "structure": "One Pt lies 0.11 Å beyond the sheet's outer plane of atoms, with 2 S at 2.31 Å and 2 Sn at 2.62 and 2.68 Å. Of the host's atoms, these have drawn together: S–Sn from 3.37 to 2.69 Å (×2). Of the host's atoms, these have drawn apart: S–Sn from 2.66 to 3.57 Å (×2).", "largest_moments_μB": ["Pt 0.21", "Sn 0.17", "Sn 0.14", "S 0.06", "S 0.06", "S 0.06", "S 0.06"], "Bader_charges_e": ["Pt -0.27"], "one_electron_levels_in_the_gap_eV": {"HSE06": ["0.63: up, filled, 43% on Sn, 40% on S, 17% on Pt", "1.32: down, empty, 45% on Sn, 37% on S, 18% on Pt"], "r²SCAN+rVV10 with spin–orbit coupling": ["0.47: filled", "0.89: empty"]}, "charge_correction_eV": 0.5, "nearest_atoms": ["Pt 0.00 0.00 1.53", "S 2.28 -0.16 1.19", "S -2.28 -0.16 1.19", "Sn 0.00 2.59 1.15", "Sn 0.00 -2.66 1.20", "Sn 2.06 -0.48 -1.37", "Sn -2.06 -0.48 -1.37", "S 0.00 -2.28 -1.29", "S 0.00 2.46 -1.35"], "next_states_found": [{"higher_by_eV": {"HSE06": 0.2}, "net_spin_μB": 1, "structure": "One Pt lies 0.17 Å beyond the sheet's outer plane of atoms, in a hollow, with 2 S at 2.33 Å and 2 Sn at 2.57 Å. Of the host's atoms, these have drawn together: S–Sn from 3.37 to 2.77 Å (×2). Of the host's atoms, these have drawn apart: S–Sn from 2.66 to 3.41 Å (×2). The sheet bends by 0.2 Å across the cell."}]}, {"charge": 0, "method": "HSE06", "net_spin_μB": 0, "structure": "One Pt lies 1.44 Å from the sheet's middle plane, with 2 S at 2.28 and 2.34 Å and 3 Sn at 2.62, 2.81 and 2.97 Å. Of the host's atoms, these have drawn apart: S–Sn from 2.66 to 3.45 Å and S–Sn from 2.66 to 3.74 Å. The sheet bends by 0.3 Å across the cell.", "Bader_charges_e": ["Pt -0.39"], "one_electron_levels_in_the_gap_eV": {"HSE06": ["0.15: filled, 44% on Sn, 42% on S, 14% on Pt"], "r²SCAN+rVV10 with spin–orbit coupling": ["0.10 (×2): filled"]}, "nearest_atoms": ["Pt 0.00 0.00 -1.67", "S 2.27 -0.17 -1.84", "S -2.29 -0.12 -1.21", "Sn -0.22 2.61 -1.64", "Sn -0.24 -2.79 -1.58", "Sn 1.71 -0.35 0.73", "S -0.19 -2.36 0.94", "S -0.22 2.52 0.91", "Sn -2.13 -0.54 1.30"], "next_states_found": [{"higher_by_eV": {"HSE06": 0.0}, "net_spin_μB": 0, "structure": "One Pt lies 0.03 Å beyond the sheet's outer plane of atoms, with 2 S at 2.30 Å and 2 Sn at 2.60 and 2.80 Å. Of the host's atoms, these have drawn apart: S–Sn from 2.66 to 3.59 Å and S–Sn from 2.66 to 3.63 Å. The sheet bends by 0.2 Å across the cell."}]}, {"charge": -1, "method": "HSE06", "net_spin_μB": 1, "structure": "One Pt lies 0.02 Å beyond the sheet's outer plane of atoms, bridging two atoms, with 2 S at 2.29 and 2.31 Å and 3 Sn at 2.65, 2.75 and 2.94 Å. Of the host's atoms, these have drawn apart: S–Sn from 2.66 to 3.30 Å and S–Sn from 2.66 to 3.86 Å. The sheet bends by 0.5 Å across the cell.", "largest_moments_μB": ["Sn 0.35", "Sn 0.26"], "Bader_charges_e": ["Pt -0.40"], "one_electron_levels_in_the_gap_eV": {"HSE06": ["1.10: up, filled, 70% on Sn, 28% on S", "0.12: down, filled, 45% on Sn, 44% on S, 11% on Pt", "1.95: down, empty, 70% on Sn, 29% on S"], "r²SCAN+rVV10 with spin–orbit coupling": ["0.94: filled", "1.54: empty"]}, "charge_correction_eV": 0.52, "nearest_atoms": ["Pt 0.00 0.00 1.84", "S 2.29 -0.05 2.01", "S -2.27 -0.16 1.40", "Sn -0.52 2.60 1.88", "Sn -0.18 -2.74 1.65", "Sn 1.71 -0.13 -0.55", "S -0.14 -2.22 -0.86", "Sn -2.08 -0.38 -1.13", "S -0.22 2.71 -0.67"], "next_states_found": [{"higher_by_eV": {"HSE06": 0.23}, "net_spin_μB": 1, "structure": "One Pt lies 1.09 Å beyond the sheet's outer plane of atoms, with 1 S at 2.27 Å and 2 Sn at 2.59 Å. Of the host's atoms, these have drawn apart: S–Sn from 2.66 to 3.14 Å and S–Sn from 2.66 to 3.15 Å. The sheet bends by 0.4 Å across the cell."}]}, {"charge": -2, "method": "HSE06", "net_spin_μB": 0, "structure": "One Sn lies 0.44 Å outwards and 1.12 Å sideways from a site of Sn, with 2 S at 2.60 and 2.72 Å and 1 Sn at 3.00 Å. From it, that site's other neighbours are 1 S at 4.16 Å. One Pt lies 0.13 Å beyond the sheet's outer plane of atoms, bridging two atoms, with 2 S at 2.30 Å and 3 Sn at 2.66, 2.69 and 2.95 Å. Of the host's atoms, these have drawn together: Sn–Sn from 3.96 to 3.03 Å. Of the host's atoms, these have drawn apart: S–Sn from 2.66 to 3.41 Å, S–Sn from 2.66 to 3.55 Å and S–Sn from 2.66 to 3.81 Å. The sheet bends by 0.7 Å across the cell.", "Bader_charges_e": ["Sn +0.75", "Pt -0.42"], "one_electron_levels_in_the_gap_eV": {"HSE06": ["0.14: filled, 46% on S, 46% on Sn, 8% on Pt", "0.62: filled, 73% on Sn, 25% on S"], "r²SCAN+rVV10 with spin–orbit coupling": ["0.52 (×2): filled"]}, "charge_correction_eV": 2.06, "nearest_atoms": ["Sn -0.60 1.05 2.44", "Pt 2.24 -1.68 2.05", "S -1.36 1.08 -0.05", "S -0.06 -1.61 2.26", "S 4.51 -1.66 1.68", "Sn 2.35 0.97 1.91", "Sn 2.38 -4.34 1.70", "Sn 0.47 -1.56 -0.31", "S -3.75 -1.55 1.69", "S 0.35 3.79 1.39", "S 2.37 -3.67 -0.77", "Sn -3.45 2.66 -0.71", "S -3.58 3.55 1.66", "Sn 4.28 -1.76 -0.86", "Sn -3.56 -1.58 -0.82", "Sn 0.28 2.88 -1.03"], "next_states_found": [{"higher_by_eV": {"HSE06": 0.17}, "net_spin_μB": 0, "structure": "One S lies 1.12 Å outwards and 0.53 Å sideways from a site of S, with 1 Pt at 2.28 Å and 2 Sn at 2.56 and 2.75 Å. From it, that site's other neighbours are 1 Sn at 3.42 Å. One Sn lies 0.20 Å outwards and 1.08 Å sideways from a site of Sn, with 2 S at 2.59 and 2.67 Å, 1 Pt at 2.71 Å and 1 Sn at 2.99 Å. From it, that site's other neighbours are 2 S at 3.42 and 3.64 Å. One Pt lies 1.45 Å from the sheet's middle plane, bridging two atoms, with 2 S at 2.28 and 2.40 Å and 3 Sn at 2.64, 2.68 and 2.71 Å. Those two sites are 3.37 Å apart. Of the host's atoms, these have drawn together: S–Sn from 3.37 to 2.60 Å, S–Sn from 3.37 to 2.62 Å, S–Sn from 3.37 to 2.64 Å (×2), S–Sn from 3.37 to 2.66 Å and S–Sn from 3.37 to 2.68 Å, among others. Of the host's atoms, these have drawn apart: S–Sn from 2.66 to 3.17 Å, S–Sn from 2.66 to 3.18 Å, S–Sn from 2.66 to 3.21 Å, S–Sn from 2.66 to 3.26 Å and S–Sn from 2.66 to 3.36 Å (×3), among others. The sheet bends by 0.7 Å across the cell."}]}], "lowest_neutral_shapes_of_the_search": [{"method": "r²SCAN+rVV10, roughly, in the small cell", "above_the_lowest_eV": 0.0, "net_spin_μB": 0, "structure": "One Pt lies 1.40 Å from the sheet's middle plane, bridging two atoms, with 2 S at 2.28 and 2.35 Å and 3 Sn at 2.64, 2.73 and 2.83 Å. Of the host's atoms, these have drawn together: S–Sn from 3.31 to 2.71 Å. Of the host's atoms, these have drawn apart: S–Sn from 2.67 to 3.44 Å and S–Sn from 2.67 to 3.75 Å. The sheet bends by 0.2 Å across the cell."}, {"method": "r²SCAN+rVV10, roughly, in the small cell", "above_the_lowest_eV": 0.04, "net_spin_μB": 0, "structure": "One Pt lies 0.05 Å beyond the sheet's outer plane of atoms, with 2 S at 2.28 and 2.30 Å and 2 Sn at 2.61 and 2.73 Å. Of the host's atoms, these have drawn together: S–Sn from 3.31 to 2.79 Å. Of the host's atoms, these have drawn apart: S–Sn from 2.67 to 3.57 Å and S–Sn from 2.67 to 3.62 Å."}, {"method": "r²SCAN+rVV10, roughly, in the small cell", "above_the_lowest_eV": 0.29, "net_spin_μB": 0, "structure": "One Pt lies 0.08 Å beyond the sheet's outer plane of atoms, with 2 S at 2.29 and 2.36 Å and 2 Sn at 2.60 Å. Of the host's atoms, these have drawn apart: S–Sn from 2.67 to 3.52 Å and S–Sn from 2.67 to 3.56 Å."}, {"method": "r²SCAN+rVV10, roughly, in the small cell", "above_the_lowest_eV": 0.57, "net_spin_μB": 0, "structure": "One Pt lies 0.92 Å beyond the sheet's outer plane of atoms, bridging two atoms, with 1 S at 2.22 Å and 2 Sn at 2.53 and 2.62 Å."}], "run_times": ["r²SCAN+rVV10 single point in our DFT code (48 atoms): 20 s on 4 vCPUs (AMD EPYC).", "r²SCAN+rVV10 rough relaxations of the search, up to eight in turn, in our DFT code, 18 runs (49 atoms): 71 to 2,291 s each on 4 vCPUs (AMD EPYC 9755).", "relaxations with a learned potential, and not DFT (49 atoms): 10 s on one shared H100.", "r²SCAN+rVV10 single point in our DFT code, 7 runs (100 to 101 atoms): 44 to 220 s each on 16 vCPUs (AMD EPYC, AMD EPYC 9755).", "r²SCAN+rVV10 relaxation in our DFT code, 16 runs (101 atoms): 196 to 675 s each on 16 vCPUs (AMD EPYC 9755, Intel Xeon 6975P-C).", "HSE06 single point in our DFT code (100 atoms): 14 s on one H100.", "HSE06 relaxation in our DFT code, 22 runs (101 atoms): 13 to 30 s each on one H100.", "HSE06 search for a lower electronic state in our DFT code, 6 runs (101 atoms): 30 to 39 s each on one H100.", "r²SCAN+rVV10 search for a lower electronic state in our DFT code, 7 runs (101 atoms): 288 to 799 s each on 16 vCPUs (AMD EPYC 9755, Intel Xeon 6975P-C).", "screened hybrid single point in our DFT code (100 atoms): 37 s on one H200.", "screened hybrid single point with a search for a lower electronic state in our DFT code, 5 runs (101 atoms): 58 to 140 s each on one H100.", "rev-vdW-DF2 single point in our DFT code (100 atoms): 29 s on 16 vCPUs (AMD EPYC).", "rev-vdW-DF2 relaxation with a search for a lower electronic state in our DFT code, 5 runs (101 atoms): 182 to 387 s each on 16 vCPUs (AMD EPYC 9755).", "r²SCAN+rVV10 spin–orbit single point in our DFT code (100 atoms): 11 s on one H200.", "r²SCAN+rVV10 spin–orbit single point with a search for a lower electronic state in our DFT code, 5 runs (101 atoms): 21 to 42 s each on one H100."]}